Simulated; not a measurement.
{"formula": "LaAuZnGa2", "space_group": "I-4m2", "property": "Mössbauer parameters", "of": {"nucleus": "197Au"}, "method": {"name": "r²SCAN", "program": "dft", "known_error": "Those of linear gold(I) were 11 to 38% too small, and those of square-planar gold(III) up to 1.9 mm/s off, most of all where the measured one is near zero."}, "notes": ["Spin–orbit coupling is left out, which can move the gradients at and beside Au. In our tests it moved some heavy elements' by next to nothing, and Bi's in Bi₂Se₃ by over half.", "The line was fitted to shifts from −1.47 to +2.45 mm/s, so one outside that range may be further off."], "structure": {"cell": {"a": 4.369, "c": 10.559}, "sites": [["La", "2a", 0, 0, 0], ["Au", "2c", 0, 0.5, 0.25], ["Zn", "2d", 0, 0.5, 0.75], ["Ga", "4e", 0, 0, 0.3822]], "relaxed_in": "r²SCAN", "starting_structure": "a calculated one from the Alexandria database"}, "values": {"sites": {"Au": {"isomer_shift_mm_per_s": null, "quadrupole_splitting_mm_per_s": -1.03, "Vzz_1e21_V_per_m2": -9.68, "asymmetry": 0, "Vzz_axis": "along c"}}}, "ground_state": {"method": "r²SCAN", "program": "dft", "energy_above_hull_meV_per_atom": 10, "magnetic_order": "none"}, "notes_on_the_results": {"notes": ["The parameters are for atoms at rest. Velocities are for the γ ray of 77.3 keV. The splitting has the sign of eQVzz, for the ground level's tabulated quadrupole moment Q of +547 mb (Stone, IAEA, INDC(NDS)-0833, 2021).", "At Au the isomer shift comes out as +3.28 mm/s.", "By Löwdin's projections in the DFT code, Au's d orbitals hold 9.58 electrons, and dxy + dx²−y² − (dxz + dyz)/2 − dz² is +0.03, with z along the axis of Vzz. These counts move charge from anions to cations, so they compare only between sites with like neighbours, and to about 0.03 electron. A positive imbalance makes Vzz more positive, but uneven p orbitals, which aren't counted, often outweigh it.", "The isomer shift is against a source in Pt, from the density at the nucleus by a straight line that is fitted to the measured shifts of 12 sites. It misses those by nearly a fifth of their range, so the shift isn't given as a value."]}, "run_times": {"this_property": ["r²SCAN single point with electric field gradients (5 atoms, 4,000 k-points): 95 s on 4 vCPUs (Intel Xeon).", "r²SCAN single point with electric field gradients on a coarser k-mesh as a check (5 atoms, 1,944 k-points): 18 s on 4 vCPUs (Intel Xeon).", "r²SCAN single point (5 atoms, 864 k-points): 18 s on 4 vCPUs (AMD EPYC).", "Together these used 8.7 vCPU-minutes."]}}